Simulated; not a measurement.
{"formula": "K2ThSeS2", "space_group": "C2/m", "property": "phonon spectrum", "method": {"name": "harmonic phonons by finite displacements in r²SCAN+rVV10", "program": "The DFT code for the forces and phonopy 4.13 for the interpolation, with our own scripts for the force constants and sums", "known_error": "In our tests of r²SCAN on insulators without moments, the highest optical frequency at Γ, without any longitudinal shift, was typically 1.3% from the measured one (91 crystals) and the entropy at 298 K 1.2% (62), with nine in ten within about 6 and 4%, but one soft polar mode was 30% too low."}, "notes": ["The force constants are from frozen waves at 6 distinct wavevectors, on a superlattice that is at least 14 Å across.", "The LO–TO splitting is from Born charges and ε∞ found by perturbation theory with r²SCAN.", "The optical frequencies at Γ are without the shift of the longitudinal modes.", "The sums over the modes are given whether or not the crystal survives to each temperature, and leave out anharmonicity and thermal expansion.", "An instability between the calculated wavevectors could be missed, as could a weak one to a uniform strain.", "The Debye temperature is that of a Debye spectrum with the same mean frequency, and can lie far from the usual one, which rests on the sound waves.", "The dispersion's lines are in the reciprocal axes of the conventional cell, and run from Γ up to the wave that doubles the primitive cell. A point with * is interpolated, which is least sure for the lowest branches, and can make a real mode imaginary. At ζ = 0 the longitudinal modes have their shift for that direction.", "Wavevectors q are in the reciprocal axes of the conventional cell. After ≡ comes the shortest equivalent one.", "The vibrations are calculated without spin–orbit coupling, which can shift them with such heavy atoms.", "The remaining notes are on the crystal's structure and ground state.", "The gap in r²SCAN+rVV10 is typically 20 to 30% too narrow, by our tests."], "values": {"has_imaginary_modes": false, "highest_frequency_cm-1": 304, "optical_frequencies_at_gamma_cm-1": [63, 67, 73, 83, 84, 86, 97, 105, 108, 114, 117, 127, 132, 139, 139, 142, 147, 150, 162, 170, 178, 178, 185, 195, 196, 200, 212, 213, 214, 233, 236, 263, 278], "highest_longitudinal_frequency_at_gamma_cm-1": 304, "frequencies_at_zone_boundary_cm-1": {"q = (0, 0, 1/2)": [35, 36, 56, 59, 68, 77, 83, 84, 88, 92, 97, 108, 110, 122, 125, 126, 128, 140, 144, 150, 150, 158, 171, 177, 183, 187, 197, 202, 203, 211, 213, 214, 238, 269, 269, 277], "q = (1, 0, 0) ≡ (0, 1, 0)": [42, 52, 53, 59, 67, 69, 73, 83, 87, 91, 99, 103, 108, 114, 121, 126, 131, 136, 142, 150, 159, 177, 180, 182, 183, 196, 197, 199, 200, 212, 214, 224, 232, 241, 260, 303], "q = (1/2, 1/2, 0)": [45, 51, 54, 69, 71, 77, 78, 80, 84, 92, 92, 100, 104, 116, 120, 128, 130, 143, 145, 148, 157, 162, 173, 175, 185, 189, 194, 196, 213, 213, 222, 223, 248, 249, 268, 291], "q = (1/2, 1/2, 1/2)": [46, 51, 52, 61, 68, 71, 76, 77, 85, 90, 92, 101, 103, 114, 122, 129, 135, 142, 148, 151, 152, 163, 174, 178, 186, 188, 193, 198, 209, 210, 230, 231, 238, 246, 269, 289], "q = (1, 0, 1/2) ≡ (0, 1, 1/2)": [46, 50, 57, 66, 67, 74, 75, 81, 82, 90, 91, 97, 102, 110, 120, 136, 141, 146, 153, 154, 156, 171, 172, 172, 191, 192, 192, 196, 200, 210, 211, 222, 244, 247, 256, 294]}, "dispersion_cm-1": {"(ζ, 0, 0)": {"ζ = 0": [0, 0, 0, 64, 67, 74, 83, 85, 86, 97, 105, 108, 114, 117, 127, 132, 139, 139, 145, 148, 150, 162, 170, 178, 178, 191, 195, 199, 212, 213, 214, 230, 236, 263, 278, 292], "ζ = 1/2*": [49, 52, 58, 64, 70, 75, 77, 80, 85, 88, 92, 103, 110, 111, 115, 128, 134, 141, 151, 153, 154, 156, 171, 176, 185, 190, 193, 196, 209, 217, 220, 227, 242, 253, 269, 292], "ζ = 1": [42, 52, 53, 59, 67, 69, 73, 83, 87, 91, 99, 103, 108, 114, 121, 126, 131, 136, 142, 150, 159, 177, 180, 182, 183, 196, 197, 199, 200, 212, 214, 224, 232, 241, 260, 303]}, "(0, ζ, 0)": {"ζ = 0": [0, 0, 0, 63, 67, 73, 84, 85, 86, 97, 107, 108, 114, 117, 127, 132, 139, 142, 142, 147, 162, 170, 174, 178, 178, 185, 196, 200, 203, 212, 214, 233, 235, 236, 263, 304], "ζ = 1/2*": [22, 33, 48, 61, 67, 68, 76, 83, 92, 95, 101, 105, 109, 114, 118, 131, 133, 146, 146, 147, 160, 173, 179, 179, 184, 186, 196, 199, 203, 213, 214, 228, 234, 239, 261, 304], "ζ = 1": [42, 52, 53, 59, 67, 69, 73, 83, 87, 91, 99, 103, 108, 114, 121, 126, 131, 136, 142, 150, 159, 177, 180, 182, 183, 196, 197, 199, 200, 212, 214, 224, 232, 241, 260, 303]}, "(0, 0, ζ)": {"ζ = 0": [0, 0, 0, 63, 67, 75, 83, 86, 91, 97, 105, 108, 114, 117, 127, 132, 139, 139, 143, 150, 153, 162, 170, 178, 178, 188, 195, 200, 204, 212, 213, 214, 236, 263, 274, 278], "ζ = 1/4*": [23, 24, 38, 61, 68, 77, 79, 86, 90, 99, 100, 104, 116, 118, 126, 127, 138, 141, 144, 147, 150, 161, 174, 175, 180, 190, 196, 200, 204, 211, 214, 214, 237, 265, 273, 277], "ζ = 1/2": [35, 36, 56, 59, 68, 77, 83, 84, 88, 92, 97, 108, 110, 122, 125, 126, 128, 140, 144, 150, 150, 158, 171, 177, 183, 187, 197, 202, 203, 211, 213, 214, 238, 269, 269, 277]}}, "density_of_states": {"bin_width_cm-1": 20, "percent_of_modes": [0, 2, 6, 12, 11, 9, 8, 11, 8, 11, 7, 5, 4, 3, 2, 0]}, "mean_frequency_cm-1": 146, "mean_frequency_by_element_cm-1": {"K": 122, "Th": 100, "Se": 129, "S": 203}, "debye_temperature_of_the_mean_frequency_K": 281, "widest_gap_cm-1": 0, "zero_point_energy_meV_per_atom": 27.2, "vibrational_free_energy_meV_per_atom": {"50 K": 26, "100 K": 21, "200 K": -1, "298 K": -34, "600 K": -181, "1000 K": -434}, "vibrational_entropy_J_per_K_mol_atoms": {"50 K": 4.9, "100 K": 14.0, "200 K": 28.0, "298 K": 37.3, "600 K": 54.3, "1000 K": 66.9}, "isochoric_heat_capacity_J_per_K_mol_atoms": {"50 K": 8.9, "100 K": 17.3, "200 K": 22.4, "298 K": 23.8, "600 K": 24.6, "1000 K": 24.8}, "isochoric_specific_heat_at_298_K_J_per_g_K": 0.314, "mean_on_site_force_constant_N_per_m": {"K": 39, "Th": 184, "Se": 86, "S": 84}, "rms_displacement_along_one_axis_at_298_K_Å": {"K": 0.146, "Th": 0.091, "Se": 0.105, "S": 0.108}, "rms_displacement_along_one_axis_at_0_K_Å": {"K": 0.065, "Th": 0.032, "Se": 0.045, "S": 0.055}, "rms_displacement_by_axis_at_298_K_Å": {"K": {"a": 0.155, "b": 0.139, "c": 0.147}, "Th": {"a": 0.086, "b": 0.087, "c": 0.1}, "Se": {"a": 0.11, "b": 0.099, "c": 0.108}, "S": {"a": 0.105, "b": 0.111, "c": 0.107}}}, "structure": {"cell": {"a": 7.461, "b": 12.997, "c": 7.827, "beta": 109.2}, "sites": [["K", "2a", 0, 0, 0], ["K", "2d", 0, 0.5, 0.5], ["K", "4g", 0, 0.3378, 0], ["Th", "4h", 0, 0.1721, 0.5], ["Se", "4i", 0.2124, 0, 0.7196], ["S", "8j", 0.2424, 0.1845, 0.291]], "relaxed_in": "r²SCAN+rVV10", "starting_structure": "a calculated one, made by putting other elements into a structure from the Materials Project or the Crystallography Open Database and relaxing it with the learned potential PET-OMat"}, "ground_state": {"method": "r²SCAN+rVV10", "program": "dft", "energy_above_hull_meV_per_atom": 6, "magnetic_order": "none"}, "notes_on_the_results": {"notes": ["The zone's boundary is listed only where a wave doubles the cell. The softest mode there has 71% of its kinetic energy on Th and 16% on S, and moves the atoms mostly along a. Th moves furthest.", "The spectrum has no gap wider than 6 cm⁻¹."]}, "run_times": {"this_property": ["r²SCAN+rVV10 single point (12 atoms, 4×4×4 k-mesh): 32 s on 4 vCPUs (Intel Xeon).", "r²SCAN+rVV10 single point, 98 runs: from 9 s (12 atoms, 4×4×4 k-mesh) to 92 s (24 atoms, 32 k-points) on 16 vCPUs, summing to 42 min.", "r²SCAN DFPT permittivity and Born charges with their ground state (12 atoms, 3×3×3 k-mesh, further k-points of its own for the field's response): 17 s on 16 vCPUs (Intel Xeon).", "phonopy, phonon spectrum and thermal properties from given force constants (12 atoms): 4 s on 4 vCPUs (AMD EPYC).", "phonopy, phonon density of states from given force constants (12 atoms): 2 s on 4 vCPUs (AMD EPYC).", "phonopy, phonon dispersion from given force constants (12 atoms): 2 s on 4 vCPUs (AMD EPYC).", "Together these used 11 vCPU-hours."]}}